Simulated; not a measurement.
{"property": "hyperfine couplings of a paramagnetic defect, as ESR and ENDOR would see them", "host": "monoclinic HfO₂", "formula": "HfO2", "defect": "Mg on a site of Hf next to Nb on a site of Hf", "symbol": "Mg_Hf–Nb_Hf", "charge": 0, "spin_S": "1/2", "method": "Every coupling is calculated by DFT, and not measured, in the plane-wave PAW program VASP 6.6.1 (a patched build), with the tensors as in Szász, Hornos, Marsman and Gali (Phys. Rev. B 88, 075202). Each is under its method's name: the screened hybrid HSE06; DD-PBE0, an unscreened hybrid with a share of 1/ε∞ = 0.22 of exact exchange (with ε∞ from r²SCAN in our DFT code); the meta-GGA r²SCAN; or the GGA PBEsol. With less exact exchange a trapped carrier tends to spread further. The cell has 144 sites, on r²SCAN's lattice from our DFT code, with the Γ point alone, a cutoff of 405 eV and the PAW files Hf_sv, Mg_pv, Nb_sv and O. The starting structure and the spin came from an earlier search over sites, shapes and spins, in r²SCAN and HSE06 in our DFT code. HSE06 relaxed it at that spin, aiming at forces under 0.05 eV/Å. Each method was then made self-consistent at that one structure and spin, from HSE06's orbitals. The contact term includes VASP's perturbative term for the core's polarisation at Nb and O, which VASP finds with a GGA's potential in every method. It leaves out the frozen core's polarisation at Hf and Mg. No quadrupole coupling is given for Hf, as the field gradient there depends too much on the PAW file or on spin–orbit coupling. The calculation is scalar-relativistic, with no spin–orbit coupling, and so has no g shift and no orbital term. It has no vibrations either. Nuclear spins, moments and abundances are from EasySpin's table, after Stone (IAEA INDC(NDS)-0658 and 0650).", "lab_check": "For nuclei other than transition-metal guests' own, the method passed its check against 73 measured couplings of 45 centres: HSE06's median error in a coupling's size was 7%, with 65 within 30%. DD-PBE0's was 7%, r²SCAN's 10% and PBEsol's 19%. HSE06's median error in 16 measured quadrupole couplings' sizes was 8%, and 58 of 71 centres had the point group of their source's model. Signs weren't checked, and many of the measured values were read from abstracts or from others' tables. Another 8 measured centres have no finished calculation.", "known_error": "In tests in HSE06 on a few centres, the largest coupling of the atom with the most spin changed by up to 7% in a cell twice as large (5 centres, in SiC, AlN, Si₃N₄ and HfO₂), by up to 3% with a higher cutoff and finer grids (9 centres), and by under 1% when relaxed further (10). In the first two of those tests, weaker couplings changed by up to 11% and 6%. All of those were at the Γ point. For five more centres in smaller cells of InGaZnO₄, In₂O₃ and ZnO, three of them at a mean-value point, the higher cutoff and finer grids changed none by over 4%. In narrower gaps the spin reaches further, and the errors are larger: for Se⁺ in Si, in PBEsol, 512 sites on a mesh changed the nearest Si's coupling by about 20%, and a weaker one by over a factor of two. Each PAW file was tested on a few small radicals or free ions, against all-electron X2C in PySCF in the same functional, with the coupling's operator by our own code. Each isotope below has VASP's error in a for the worst test with s-like spin, and for the worst with pure p or d spin, whose a comes from polarisation alone, where there was such a test. Those errors are percentages of the all-electron HSE06 value, and a positive one lies on the side away from zero. With p or d spin, much of r²SCAN's and PBEsol's difference from HSE06 in a is this error in the core's treatment, so b and the atoms' spins compare the functionals more fairly. The field gradients weren't tested in that way. Quadrupole couplings of B, Zn, Ga, Ge and In may be somewhat off. Searching 61 defects again, with three times the random moves, found a lower state at 7 of their 183 stable charges (4%).", "definitions": "Couplings are for H = S·A·I, with the state's whole spin S, and include the sign of the isotope's magnetic moment. The isotropic part a is the contact term. The axial part b is half of the dipolar principal value of largest size, so an axial tensor has a + 2b along its axis and a − b across it. At g = 2, 28.0 MHz splits a line by 1 mT. Vzz is the electric field gradient's principal value of largest size, and η is |Vxx − Vyy|/|Vzz|. In the methods other than HSE06, b and Vzz are from the principal values whose axes lie nearest to HSE06's. An atom's spin is the net spin, in electrons, of all the space that is nearer to it than to any other atom, so a vacancy's is shared among its neighbours. The parts by angular momentum are those within its PAW sphere, which misses much of a diffuse orbital and can take in some of a neighbour's. Places are in Å from the defect's middle. They and the axes are in the Cartesian frame of the primitive cell below. A small v is a vacancy.", "notes": ["In the search this charge was never the lowest, at any Fermi level in the gap, so it would be seen only out of equilibrium, as after light or irradiation."], "structure_in_HSE06": {"in_words": "One Mg lies on a 7-fold site of Hf, with 7 O at 2.10 to 2.49 Å. One Nb lies on a 7-fold site of Hf, with 7 O at 1.84 to 2.31 Å. Those two atoms are 3.78 Å apart.", "atoms_as_element_x_y_z_spin": ["Mg -1.44 -1.19 0.25 0.00", "Nb 1.44 1.19 -0.25 0.00", "O 0.37 -0.14 0.42 0.00", "O -0.15 2.31 -0.54 0.00", "O 0.78 0.61 -2.12 0.00", "O 2.10 2.64 1.07 0.00", "O 2.99 0.15 -1.20 0.00", "O -0.60 -2.05 1.99 0.04", "O -2.08 0.15 -1.27 0.00", "O -2.54 0.25 1.39 0.00", "O -0.17 -2.72 -0.60 0.86", "O 2.62 0.20 1.35 0.00", "O -3.02 -2.47 1.17 0.00", "O 2.57 2.79 -1.49 0.00", "O -2.58 -2.48 -1.55 0.00"]}, "spin_on_all_atoms_by_element": {"HSE06": {"Hf": -0.03, "Mg": 0.0, "Nb": 0.0, "O": 1.03}, "DD-PBE0": {"Hf": -0.03, "Mg": 0.0, "Nb": 0.0, "O": 1.03}, "r²SCAN": {"Hf": -0.03, "Mg": 0.0, "Nb": 0.0, "O": 1.04}, "PBEsol": {"Hf": -0.03, "Mg": 0.0, "Nb": 0.0, "O": 1.04}}, "isotopes": {"²⁵Mg": {"I": "5/2", "γ/2π_MHz/T": -2.608, "Q_barn": 0.199, "natural_abundance_percent": 10.0, "tests_on_radicals": {"with s-like spin": {"all_electron_a_in_HSE06_MHz": -177, "VASP's_error_percent": {"HSE06": 0, "r²SCAN": -6, "PBEsol": 0}}, "VASP's_error_in_b_in_HSE06_percent": 1}}, "⁹³Nb": {"I": "9/2", "γ/2π_MHz/T": 10.452, "Q_barn": -0.32, "natural_abundance_percent": 100.0, "tests_on_radicals": {"with pure d spin": {"all_electron_a_in_HSE06_MHz": -672, "VASP's_error_percent": {"HSE06": -18, "r²SCAN": -32, "PBEsol": -20}}}}, "¹⁷O": {"I": "5/2", "γ/2π_MHz/T": -5.774, "Q_barn": -0.0256, "natural_abundance_percent": 0.038, "tests_on_radicals": {"with s-like spin": {"all_electron_a_in_HSE06_MHz": -275, "VASP's_error_percent": {"HSE06": 3, "r²SCAN": 15, "PBEsol": 6}}, "with pure p spin": {"all_electron_a_in_HSE06_MHz": -58.8, "VASP's_error_percent": {"HSE06": 5, "r²SCAN": 69, "PBEsol": 19}}, "VASP's_error_in_b_in_HSE06_percent": 2}}, "¹⁷⁷Hf": {"I": "7/2", "γ/2π_MHz/T": 1.728, "Q_barn": 3.37, "natural_abundance_percent": 18.6, "tests_on_radicals": {"with pure d spin": "none", "with s-like spin": {"all_electron_a_in_HSE06_MHz": 511, "VASP's_error_percent": {"HSE06": 10, "r²SCAN": 10, "PBEsol": 12}}, "VASP's_error_in_b_in_HSE06_percent": -7}}}, "about_the_shells": "No symmetry was imposed on the runs. The approximate point group has those of the crystal's operations that keep the nearby atoms within 0.07 Å (0.2 Å in a flexible network, if its bonds match), and the main spins and their couplings within 15%, in HSE06 or on a mesh if one was run. Spins and tensors are averaged over it, since the supercell and its k-point often have less symmetry than the defect. Where they split like nuclei by more than that, the group found is too low. A shell is the nuclei of one element that lie about as far from the defect's middle and whose principal values match within about 5% of the largest, by symmetry or by chance. Its values are their mean, and its place, neighbours and axis are those of one of them. Only the defect's own atoms, those with the most spin and the most strongly coupled are given, and none that lies nearly as close to the defect's image in the next cell. The values are for one frozen structure, whose spin can be gathered on fewer atoms than ESR finds. A real centre that hops or tunnels between like distortions shows their average, and one on another of the host's sites may differ.", "approximate_point_group": "C1", "shells": [{"nucleus": "²⁵Mg", "count": 1, "role": "the defect's own", "place_Å": "-1.44 -1.19 0.25", "from_the_nearest_atom_with_the_most_spin_Å": 2.17, "neighbours": "6 O at 2.10 to 2.23 Å", "spin_on_each_atom": {"HSE06": -0.003, "DD-PBE0": -0.003, "r²SCAN": -0.004, "PBEsol": -0.003}, "spin_in_its_sphere_in_HSE06": {"s": -0.001, "p": -0.001}, "isotropic_a_MHz": {"HSE06": 2.13, "DD-PBE0": 2.11, "r²SCAN": 2.12, "PBEsol": 2.03}, "axial_b_MHz": {"HSE06": -0.26, "DD-PBE0": -0.26, "r²SCAN": -0.2, "PBEsol": -0.18}, "principal_values_in_HSE06_MHz": [2.39, 2.38, 1.6], "axis_of_b_in_HSE06": "-0.57 0.74 0.36", "quadrupole_coupling_eQVzz/h_MHz": {"HSE06": -5.16, "DD-PBE0": -5.09, "r²SCAN": -4.9, "PBEsol": -4.37}, "η_in_HSE06": 0.65}, {"nucleus": "⁹³Nb", "count": 1, "role": "the defect's own", "place_Å": "1.44 1.19 -0.25", "from_the_nearest_atom_with_the_most_spin_Å": 4.24, "neighbours": "7 O at 1.84 to 2.31 Å", "spin_on_each_atom": {"HSE06": 0.0, "DD-PBE0": 0.0, "r²SCAN": -0.001, "PBEsol": -0.001}, "isotropic_a_MHz": {"HSE06": 0.2, "DD-PBE0": 0.22, "r²SCAN": 0.19, "PBEsol": -0.9}, "core's_part_of_a_in_HSE06_MHz": 0.02, "axial_b_MHz": {"HSE06": 0.15, "DD-PBE0": 0.14, "r²SCAN": 0.14, "PBEsol": 0.16}, "principal_values_in_HSE06_MHz": [0.49, 0.2, -0.09], "quadrupole_coupling_eQVzz/h_MHz": {"HSE06": -52.1, "DD-PBE0": -51.9, "r²SCAN": -50.7, "PBEsol": -49.9}, "η_in_HSE06": 0.53}, {"nucleus": "¹⁷O", "count": 1, "role": "the one with the most spin in HSE06", "place_Å": "-0.17 -2.72 -0.60", "neighbours": "1 Mg at 2.17 Å and 2 Hf at 2.17 to 2.23 Å", "spin_on_each_atom": {"HSE06": 0.86, "DD-PBE0": 0.845, "r²SCAN": 0.769, "PBEsol": 0.6}, "spin_in_its_sphere_in_HSE06": {"s": 0.012, "p": 0.68}, "isotropic_a_MHz": {"HSE06": -44.5, "DD-PBE0": -42.1, "r²SCAN": -89.5, "PBEsol": -21.3}, "core's_part_of_a_in_HSE06_MHz": 107, "axial_b_MHz": {"HSE06": -126, "DD-PBE0": -125, "r²SCAN": -115, "PBEsol": -87.4}, "principal_values_in_HSE06_MHz": [-297, 82.2, 81.5], "axis_of_b_in_HSE06": "-0.51 -0.55 0.66", "quadrupole_coupling_eQVzz/h_MHz": {"HSE06": -14.9, "DD-PBE0": -14.7, "r²SCAN": -13.2, "PBEsol": -9.58}, "η_in_HSE06": 0.08}, {"nucleus": "¹⁷O", "count": 1, "place_Å": "0.19 -2.00 -3.11", "from_the_nearest_atom_with_the_most_spin_Å": 2.63, "neighbours": "3 Hf at 2.05 to 2.19 Å", "spin_on_each_atom": {"HSE06": 0.062, "DD-PBE0": 0.066, "r²SCAN": 0.081, "PBEsol": 0.096}, "spin_in_its_sphere_in_HSE06": {"s": 0.002, "p": 0.057}, "isotropic_a_MHz": {"HSE06": -15.1, "DD-PBE0": -14.6, "r²SCAN": -18.7, "PBEsol": -10.4}, "core's_part_of_a_in_HSE06_MHz": 9.16, "axial_b_MHz": {"HSE06": -11.0, "DD-PBE0": -11.6, "r²SCAN": -13.8, "PBEsol": -15.1}, "principal_values_in_HSE06_MHz": [-37.1, -4.29, -3.85], "axis_of_b_in_HSE06": "-0.14 0.04 0.99", "quadrupole_coupling_eQVzz/h_MHz": {"HSE06": -1.49, "DD-PBE0": -1.54, "r²SCAN": -1.67, "PBEsol": -1.74}, "η_in_HSE06": 0.98}, {"nucleus": "¹⁷⁷Hf", "count": 1, "place_Å": "1.57 -3.98 -0.28", "from_the_nearest_atom_with_the_most_spin_Å": 2.17, "neighbours": "7 O at 2.03 to 2.23 Å", "spin_on_each_atom": {"HSE06": -0.011, "DD-PBE0": -0.011, "r²SCAN": -0.013, "PBEsol": -0.011}, "spin_in_its_sphere_in_HSE06": {"s": -0.001, "p": -0.001, "d": -0.012}, "isotropic_a_MHz": {"HSE06": -19.0, "DD-PBE0": -18.6, "r²SCAN": -19.0, "PBEsol": -15.1}, "axial_b_MHz": {"HSE06": -0.84, "DD-PBE0": -0.81, "r²SCAN": -0.76, "PBEsol": -0.51}, "principal_values_in_HSE06_MHz": [-20.7, -18.5, -17.9], "axis_of_b_in_HSE06": "0.78 -0.62 0.04"}, {"nucleus": "¹⁷O", "count": 1, "place_Å": "-0.60 -2.05 1.99", "from_the_nearest_atom_with_the_most_spin_Å": 2.72, "neighbours": "2 Hf at 2.00 to 2.01 Å and 1 Mg at 2.11 Å", "spin_on_each_atom": {"HSE06": 0.037, "DD-PBE0": 0.041, "r²SCAN": 0.064, "PBEsol": 0.091}, "spin_in_its_sphere_in_HSE06": {"s": 0.001, "p": 0.033}, "isotropic_a_MHz": {"HSE06": -6.65, "DD-PBE0": -6.63, "r²SCAN": -11.1, "PBEsol": -6.47}, "core's_part_of_a_in_HSE06_MHz": 5.42, "axial_b_MHz": {"HSE06": -6.69, "DD-PBE0": -7.3, "r²SCAN": -10.8, "PBEsol": -14.2}, "principal_values_in_HSE06_MHz": [-20.0, 0.13, -0.06], "axis_of_b_in_HSE06": "-0.18 0.46 0.87", "quadrupole_coupling_eQVzz/h_MHz": {"HSE06": 1.18, "DD-PBE0": 1.21, "r²SCAN": 1.44, "PBEsol": 1.58}, "η_in_HSE06": 0.26}, {"nucleus": "¹⁷⁷Hf", "count": 1, "place_Å": "-1.04 -3.53 -2.48", "from_the_nearest_atom_with_the_most_spin_Å": 2.23, "neighbours": "7 O at 2.06 to 2.23 Å", "spin_on_each_atom": {"HSE06": -0.012, "DD-PBE0": -0.012, "r²SCAN": -0.012, "PBEsol": -0.01}, "spin_in_its_sphere_in_HSE06": {"p": -0.001, "d": -0.012}, "isotropic_a_MHz": {"HSE06": -16.9, "DD-PBE0": -16.6, "r²SCAN": -16.9, "PBEsol": -14.0}, "axial_b_MHz": {"HSE06": -0.59, "DD-PBE0": -0.57, "r²SCAN": -0.49, "PBEsol": -0.28}, "principal_values_in_HSE06_MHz": [-18.1, -16.6, -15.9], "axis_of_b_in_HSE06": "0.35 0.48 0.80"}, {"nucleus": "¹⁷O", "count": 1, "place_Å": "0.28 -5.36 0.46", "from_the_nearest_atom_with_the_most_spin_Å": 2.88, "neighbours": "3 Hf at 2.03 to 2.16 Å", "spin_on_each_atom": {"HSE06": 0.027, "DD-PBE0": 0.029, "r²SCAN": 0.037, "PBEsol": 0.048}, "spin_in_its_sphere_in_HSE06": {"s": 0.001, "p": 0.025}, "isotropic_a_MHz": {"HSE06": -4.61, "DD-PBE0": -4.42, "r²SCAN": -6.4, "PBEsol": -3.05}, "core's_part_of_a_in_HSE06_MHz": 4.07, "axial_b_MHz": {"HSE06": -4.98, "DD-PBE0": -5.24, "r²SCAN": -6.5, "PBEsol": -7.76}, "principal_values_in_HSE06_MHz": [-14.6, 0.54, 0.2], "axis_of_b_in_HSE06": "-0.44 0.90 0.00", "quadrupole_coupling_eQVzz/h_MHz": {"HSE06": -0.96, "DD-PBE0": -0.95, "r²SCAN": -0.96, "PBEsol": -0.92}, "η_in_HSE06": 0.61}], "agreement_between_methods": {"about": "Each is against HSE06. The overlap is 1 − Σ|s − s′|/Σ(|s| + |s′|) over all atoms, and is 1 where their spins are the same. The counts and the mean are over the shells above that have a principal value of 5 MHz or more in HSE06, and the mean is of the changes' sizes, in the principal value whose axis lies nearest to that of HSE06's largest. DD-PBE0 has nearly HSE06's share of exact exchange in this host, so their agreement is little test.", "DD-PBE0": {"overlap_of_the_atoms'_spins": 0.99, "shells_with_the_same_sign_of_a": "6 of 6", "same_strongest_shell": true, "mean_change_in_the_largest_principal_value_percent": 3}, "r²SCAN": {"overlap_of_the_atoms'_spins": 0.91, "shells_with_the_same_sign_of_a": "6 of 6", "same_strongest_shell": true, "mean_change_in_the_largest_principal_value_percent": 22}, "PBEsol": {"overlap_of_the_atoms'_spins": 0.75, "shells_with_the_same_sign_of_a": "6 of 6", "same_strongest_shell": true, "mean_change_in_the_largest_principal_value_percent": 31}}, "host_crystal": {"space_group": "P2_1/c", "primitive_cell_Å": ["5.1136 0.0000 -0.0068", "0.0000 5.1816 0.0000", "-0.8647 0.0000 5.2237"], "supercell_matrix": [[-1, 2, -1], [1, 2, 1], [2, -1, -1]], "nearest_image_Å": 12.4}, "run_times": ["a rough start in PBEsol or PBEsol+U, an HSE06 relaxation, and the couplings in HSE06 and then in the three other methods, in VASP (144 atoms): 7,582 s on 16 vCPUs (AMD EPYC)."]}